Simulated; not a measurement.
{"material": "amorphous Ti₆₅Hf₂₅Y₁₀ oxide", "family": "amorphous high-κ oxides", "design": {"base": "Ti", "second": "Hf", "second_percent": 25, "third": "Y", "third_percent": 10, "fourth": null, "fourth_percent": 0, "nitrogen": 0}, "nominal_atomic_percent": {"Hf": 8.47, "O": 66.1, "Ti": 22.03, "Y": 3.39}, "method": "The learned potential PET-MAD-S 1.6 cooled 6 melts of about 100 atoms (starting temperature 3700 to 4100 K) at 82 to 91 K/ps, with its pressure corrected to DFT's, to 45% of their starting temperature, and then to 300 K in a few ps. r²SCAN+rVV10 then relaxed each glass's atoms and volume at 0 K. Springs kept the hot anions from pairing. So fast a quench leaves more disorder than a real glass has, and the composition may really crystallise or unmix. VASP then calculated the cells in r²SCAN+rVV10 at one k-point, without spin. A learned potential proposes how the ions follow a strain or a field, and directions in which it slides are pinned. That can leave one cell's modulus a fifth too high. The moduli are Voigt's averages, an upper bound. Neighbours are counted within 1.32 times the cation's usual distance to its three nearest anions, and their means are over the cations. The mean bond length averages each kind of bond's median. The formation energy is from the elements' crystals and molecules, with no correction. The electrons' responses are plain r²SCAN's. The spectrum is of independent electrons on a finer mesh, with the empty bands raised by HSE06's shift. Tauc's line is fitted where α is 30,000 to 200,000 per cm, and no gap is given where it ends well below the cells' lowest transitions. The index is at 633 nm, from ε∞ in a finite field, with that spectrum's dispersion.", "check_against_measurements": {"summary": "Against measurements on dense films and bulk glasses of oxides and oxynitrides, this method's mean error, and its root-mean-square error in a change, were: density 1% low and 5% (45 cases); Young's modulus 18% low and 21% (29 cases); index 1% high and 3% (34 cases); dielectric constant κ 3% low and 37% (76 cases); Tauc gap 13% low and 23% (31 cases, and 1 with no value). Over amorphous materials of all sorts, they were 1% high and 2% for 50 bond lengths, and 1% high and 13% for 53 coordination numbers. No formation energy or thermal conductivity was compared.", "properties": {"density": {"bar": "met", "least_change_taken_as_resolved": "12%"}, "Young's modulus": {"bar": "missed, with an error in a change of 21% (23% among films), against a bar of 11% and 64% for predicting no change", "least_change_taken_as_resolved": "26%"}, "refractive index": {"bar": "missed, with an error in a change of 4.1% among films, against a bar of 3.5% and 19% for predicting no change", "least_change_taken_as_resolved": "7%"}, "dielectric constant κ": {"bar": "missed, with an error in a change of 37% (45% among films), against a bar of 15% and 90% for predicting no change", "least_change_taken_as_resolved": "57%"}, "Tauc gap": {"bar": "missed, with an error in a change of 23%, against a bar of 9% and 39% for predicting no change", "least_change_taken_as_resolved": "26%"}, "mean bond length": {"bar": "missed, with an error in a change of 2.7% among films, against a bar of 2% and 22% for predicting no change", "least_change_taken_as_resolved": "4%"}, "mean coordination number": {"bar": "missed, with an error in a change of 13% (15% among films), against a bar of 10% and 69% for predicting no change", "least_change_taken_as_resolved": "17%"}}}, "density_g_per_cm3": {"mean": 5.549, "standard_error": 0.066, "cells": 6}, "youngs_modulus_gpa": {"mean": 126.541, "standard_error": 2.293, "cells": 6}, "refractive_index": {"mean": 2.279, "standard_error": 0.018, "cells": 4}, "static_dielectric_constant": {"mean": 25.431, "standard_error": 1.316, "cells": 4}, "tauc_gap_ev": {"mean": 4.226, "standard_error": 0.043, "cells": 4}, "mean_coordination": {"mean": 5.97, "standard_error": 0.074, "cells": 6}, "mean_bond_length_angstrom": {"mean": 2.03, "standard_error": 0.007, "cells": 6}, "formation_energy_ev_per_atom": {"mean": -3.473, "standard_error": 0.009, "cells": 6}, "neighbours": {"Hf": {"O": {"number": 6.725, "median_distance_angstrom": 2.12}}, "O": {"Hf": {"number": 0.866, "median_distance_angstrom": 2.12}, "Ti": {"number": 1.838, "median_distance_angstrom": 1.93}, "Y": {"number": 0.356, "median_distance_angstrom": 2.33}}, "Ti": {"O": {"number": 5.515, "median_distance_angstrom": 1.93}}, "Y": {"O": {"number": 7.05, "median_distance_angstrom": 2.33}}}, "spectrum": {"note": "Near and below the gap it includes the defect states that so fast a quench leaves.", "photon_energy_ev": [3.2, 3.7, 4.2, 4.7, 5.2, 5.7, 6.2, 6.7, 7.2], "epsilon_2": [0.0, 0.0, 0.025, 0.865, 2.973, 5.134, 5.598, 5.331, 5.317]}, "notes_on_the_results": {"remarks": ["HSE06's highest filled and lowest empty levels at Γ, which may be a defect's, lie 4.33, 4.30, 4.20, 4.20 eV apart in the cells. It puts the six levels on each side of the gap 1.20 eV further apart, on average, than r²SCAN does.", "Tauc's line is fitted to the cells' mean r²SCAN spectrum of independent electrons, raised by that much, where α is 30,000 to 200,000 cm⁻¹. α first reaches 10,000 cm⁻¹ at 4.40 eV and 100,000 cm⁻¹ at 4.80 eV.", "The cells' own indices are 2.262, 2.241, 2.286, 2.325, and those cells' mean density is 5.568 g/cm³."]}, "run_times": ["melt and quench on the learned potential PET-MAD-S 1.6, 6 runs (98 to 103 atoms): 6,197 to 7,615 s each on 4 vCPUs (AMD EPYC).", "r²SCAN+rVV10 relaxation in VASP, 6 runs (98 to 103 atoms): 398 to 3,695 s each on 16 vCPUs (AMD EPYC).", "r²SCAN response to a field in VASP, 4 runs (98 to 103 atoms): 988 to 2,377 s each on 16 vCPUs (AMD EPYC, Intel Xeon).", "r²SCAN+rVV10 force constants in VASP, 4 runs (98 to 103 atoms): 814 to 1,060 s each on 16 vCPUs (AMD EPYC, Intel Xeon).", "r²SCAN+rVV10 elastic constants in VASP, 6 runs (98 to 103 atoms): 903 to 3,567 s each on 16 vCPUs (AMD EPYC, Intel Xeon).", "HSE06 levels in VASP, 4 runs (98 to 103 atoms): 226 to 320 s each on 16 vCPUs (AMD EPYC, Intel Xeon).", "r²SCAN optical spectrum in VASP, 4 runs (98 to 103 atoms): 550 to 1,227 s each on 16 vCPUs (AMD EPYC, Intel Xeon)."]}